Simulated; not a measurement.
{"step": "In–H + H in a bond of the channel → bare In + H₂, in a cell of charge +1", "site": "a dangling bond on In, backed by two P and one O", "place": "0.4 Å into the InP from interface 2, the lower cation-terminated (001) face of InP under Al₂O₃", "stack": "Al₂O₃ on In-terminated InP(001)", "series": ["H that takes the H off one passivated site (at H122, a dangling bond on In, backed by two P and one O) in a stack of Al₂O₃ on In-terminated InP(001), by that H", "the step X–H + H in a bond of the channel → bare X + H₂, in a cell of charge +1 (X is the site's own atom), at the dangling bonds in a stack of Al₂O₃ on In-terminated InP(001)"], "model": "The clean cell has 262 atoms and is 11.8 × 11.8 Å in the plane. It repeats 19 Å of InP and 13 Å of amorphous Al₂O₃, with no vacuum. The cell is a periodic stack of 19 Å of InP(001), at its own r²SCAN lattice in the plane, and 13 Å of amorphous Al₂O₃, of about 3.2 g/cm³. The channel's two faces have 34 In–O and 2 In–H bonds. The film has just enough oxygen to close every shell. The learned potentials NEP89 and PET-MAD melted the film and cooled it over about 140 ps, with restraints that kept the faces' chosen bonds, the layers and a small dipole, and kept it from crystallising. It was chosen from several such quenches for a clean gap and a weak field in the channel, in r²SCAN, as Al₂O₃ on cation-terminated In₀.₅Ga₀.₅As(001), whose elements were then changed. r²SCAN made and undid 12 defects in it, to let it settle, and relaxed its atoms and its period. A real interface has many local structures, and this is only one model. The disorder of so small a cell leaves a built-in field of about 0.5 V/nm in the film, in HSE06, which shifts its levels with depth.", "method": "Plane-wave PAW DFT in our DFT code, with waves that fade out about a cutoff of 510 eV and end at 561, the one k-point (¼, ¼, ¼) and 0.01 eV of Gaussian smearing. A model of springs sketched routes for this step, with its possible partners and the sides from which they meet. A learned potential followed those, and proposed 4 routes. The meta-GGA r²SCAN took a single point at each one's top, and relaxed the ends of each, with all atoms free in a fixed lattice. It ran a climbing-image nudged elastic band of five inner images on 3 of them, and the one with about the lowest top is given, with a preference for the named bonds and for low ends. The screened hybrid HSE06 then relaxed that route's ends and band again. The values in the double range-separated hybrid HISS are single points on HSE06's structures. A charge's periodic images are removed by this study's own solution of Komsa and Pasquarello's model for layered dielectrics. A band edge is the bulk's in the same functional, lined up by the potential in its layer. Every functional's start, top and end were solved with a search for lower electronic states. This is one step at one site of one model, and another mechanism can be lower. The energies have no vibrations, tunnelling or temperature.", "known_errors": "Against 10 measured activation energies of H₂'s reaction with dangling bonds and of the H's loss, with zero-point terms, HSE06 was 0.35 eV off on average (16% of their size). That missed our marks, but beat predicting no change between like cases. The others' mean misses were: HISS 0.36 eV (17%), r²SCAN 0.39 eV (18%). At the Si and Ge of a channel, its barriers counted from H₂ in the gas were on average 0.33 eV too low (21%), and its energies to free an H atom 0.48 eV too high (18%). Some of the measured barriers count from H₂ dissolved in the oxide, which could move that first error by 0.1 eV (6%) either way. Those are all in Si, SiGe, SiC or SiO₂, and no other material's, passivant's or step's energy was checked. This stack's HSE06 barrier for electrons from the valence edge of InP into amorphous Al₂O₃, as a mean over its interfaces, is 0.16 eV (4%) over the median of 2 laboratories' measurements, which span 0.6 eV. In 162 cases drawn at random, a wider search from another seed found a top over 0.1 eV lower in r²SCAN for 11, by up to 1.05 eV (65% of its barrier). In 124 cases, VASP's r²SCAN barrier on the same structures differed by 0.01 eV on average (0.9%). A site alone was relaxed once from the clean stack's structure, with no search for lower forms. ", "notes": ["In HSE06 In2 doesn't end bare, but bonded to O121 too.", "In HSE06 and r²SCAN H264 starts on P9 alone, and not midway in a bond.", "In r²SCAN another route's start, with the reactants placed otherwise, lies 0.19 eV under this one's, so the barrier from there is that much higher.", "The two paths differ in whether In2–O249 changes, so some of the functionals' spread may come from that."], "conventions": "The reaction energy is the end's less the start's. Each is this route's own local minimum, with the reactants or the products side by side, and their lowest form can lie well under it. Atoms keep their numbers in the clean stack, but for added ones and the site's own H, which follow those, and z runs across the layers. Each near atom is given in one periodic image, so a bond may cross the cell's edge. An IAO charge is an atom's charge in our DFT code's intrinsic atomic orbitals. This thin cell's gap is wider than the bulk's, so it can hold a carrier on atoms that it would leave in a thick layer.", "bonds_in_HSE06": {"broken": ["In1–O121", "In2–H263", "P9–H264"], "formed": ["In2–P9", "In2–O121", "In3–O118", "H263–H264"]}, "barrier_eV": {"HSE06": 0.7, "HISS": 0.81, "r²SCAN": 0.68}, "reverse_barrier_eV": {"HSE06": 1.49, "HISS": 1.64, "r²SCAN": 1.39}, "reaction_energy_eV": {"HSE06": -0.78, "HISS": -0.83, "r²SCAN": -0.71}, "eV over the neutral dangling bond alone, H₂ in the gas and a hole at the valence edge of InP": {"start": {"HSE06": -0.73, "HISS": -0.99, "r²SCAN": -0.48}, "top": {"HSE06": -0.02, "HISS": -0.17, "r²SCAN": 0.2}, "end": {"HSE06": -1.51, "HISS": -1.81, "r²SCAN": -1.19}}, "agreement_of_the_functionals": {"spread_of_the_barrier": "0.13 eV, or 19% of HSE06's barrier", "all_give_the_reaction_energy_one_sign": true}, "paths": {"HSE06": {"distance_along_it_angstrom": [0.0, 1.32, 2.29, 3.7, 4.91, 6.1, 7.54], "uncorrected_energy_eV": [0.0, 0.36, 0.42, 0.71, -0.6, -0.74, -0.78], "lengths_angstrom": {"In1–O121": [2.31, 2.73, 3.03, 3.12, 3.07, 3.04, 3.05], "In1–H264": [3.4, 3.37, 3.31, 3.23, 3.66, 4.27, 5.4], "In2–P9": [3.48, 3.6, 3.51, 2.74, 2.54, 2.53, 2.52], "In2–O121": [2.72, 2.34, 2.21, 2.21, 2.27, 2.28, 2.28], "In2–H263": [1.73, 2.27, 2.47, 2.71, 2.66, 2.87, 3.14], "In3–O118": [2.78, 2.78, 2.53, 2.36, 2.3, 2.32, 2.33], "P9–H264": [1.42, 1.41, 1.42, 1.57, 2.66, 3.35, 4.28], "H263–H264": [2.73, 2.59, 2.39, 1.36, 0.75, 0.75, 0.76]}}, "r²SCAN": {"distance_along_it_angstrom": [0.0, 1.14, 2.15, 3.44, 4.61, 5.8, 7.14], "uncorrected_energy_eV": [0.0, 0.27, 0.38, 0.68, -0.51, -0.67, -0.71], "lengths_angstrom": {"In1–O121": [2.33, 2.59, 2.97, 3.02, 2.96, 2.93, 2.94], "In1–H264": [3.4, 3.34, 3.28, 3.19, 3.58, 4.21, 5.23], "In2–P9": [3.54, 3.6, 3.51, 2.76, 2.55, 2.53, 2.53], "In2–O121": [2.65, 2.39, 2.23, 2.23, 2.3, 2.31, 2.31], "In2–O249": [2.49, 2.28, 2.61, 3.37, 3.64, 3.65, 3.65], "In2–H263": [1.75, 2.3, 2.47, 2.68, 2.65, 2.87, 3.09], "In3–O118": [2.74, 2.71, 2.5, 2.36, 2.31, 2.32, 2.33], "P9–H264": [1.42, 1.42, 1.42, 1.55, 2.62, 3.32, 4.17], "H263–H264": [2.66, 2.6, 2.35, 1.41, 0.75, 0.76, 0.76]}}}, "hydrogen's_vibrations_in_r²SCAN": {"moving_atoms_with_all_others_held": ["H263", "H264"], "harmonic_modes_per_cm": {"start": [476, 539, 649, 669, 1618, 2292], "top": ["561i", 520, 790, 830, 978, 1347], "end": [116, 394, 459, 580, 664, 4112]}, "zero_point_energy_to_add_eV": {"barrier": {"H": -0.11, "D": -0.078}, "reverse_barrier": {"H": -0.115, "D": -0.082}, "reaction_energy": {"H": 0.005, "D": 0.004}}}, "rates": {"about": "Estimates as (kT/h) exp(−barrier/kT), with any zero-point term above, and with no entropy or tunnelling. They are for atoms that already lie as at that end, so the supply of a reactant isn't in them. A barrier under 0.15 eV has none, nor has a path with no top between its ends, or an end that is held or that lies over a dip. The isotope ratio is from the harmonic partition functions of the modes above. An error of 0.1 eV is a factor of 18 at 125 °C, and of 6 at 400 °C.", "forward at 125 °C": {"log10_per_second": {"HSE06": 5.5, "HISS": 4.1, "r²SCAN": 5.7}, "spread_in_decades": 1.6, "rate_over_that_with_D_for_every_moving_H": 2.9}, "forward at 400 °C": {"log10_per_second": {"HSE06": 8.7, "HISS": 7.9, "r²SCAN": 8.9}, "spread_in_decades": 1.0, "rate_over_that_with_D_for_every_moving_H": 2.0}, "reverse at 125 °C": {"log10_per_second": {"HSE06": -4.5, "HISS": -6.4, "r²SCAN": -3.2}, "spread_in_decades": 3.2, "rate_over_that_with_D_for_every_moving_H": 4.3}, "reverse at 400 °C": {"log10_per_second": {"HSE06": 2.9, "HISS": 1.7, "r²SCAN": 3.6}, "spread_in_decades": 1.9, "rate_over_that_with_D_for_every_moving_H": 2.7}}, "electrons_in_HSE06": {"gap of InP, eV": 1.32, "start": {"iao_charges": {"H263": -0.14, "H264": -0.01, "In2": 0.83, "In1": 0.95, "P9": -0.15}}, "top": {"iao_charges": {"H263": -0.21, "H264": 0.09, "In2": 0.89, "In1": 0.88, "P9": -0.28}}, "end": {"iao_charges": {"H263": 0.07, "H264": -0.03, "In2": 0.81, "In1": 0.89, "P9": -0.34}}}, "ends_in_HSE06": {"start": [{"atom": "H263", "bonds_angstrom": {"In2": 1.73}}, {"atom": "H264", "bonds_angstrom": {"P9": 1.424}}, {"atom": "In2", "bonds_angstrom": {"H263": 1.73, "O118": 2.024, "P10": 2.673}, "bond_angles_degrees": [94.8, 118.2, 144.0]}, {"atom": "In1", "bonds_angstrom": {"O119": 2.05, "O251": 2.123, "O121": 2.313, "P9": 2.6, "P16": 2.72}}, {"atom": "P9", "bonds_angstrom": {"H264": 1.424, "In18": 2.56, "In17": 2.572, "In1": 2.6}, "bond_angles_degrees": [93.0, 99.7, 111.7, 111.9, 113.3, 122.4]}], "end": [{"atom": "H263", "bonds_angstrom": {"H264": 0.757}}, {"atom": "H264", "bonds_angstrom": {"H263": 0.757}}, {"atom": "In2", "bonds_angstrom": {"O118": 2.089, "O121": 2.276, "P9": 2.522, "P10": 2.608}, "bond_angles_degrees": [75.7, 85.6, 103.5, 113.9, 120.6, 147.5]}, {"atom": "In1", "bonds_angstrom": {"O119": 2.055, "O251": 2.123, "P16": 2.567, "P9": 2.568}, "bond_angles_degrees": [81.9, 98.9, 105.8, 109.1, 111.8, 144.0]}, {"atom": "P9", "bonds_angstrom": {"In2": 2.522, "In18": 2.555, "In17": 2.567, "In1": 2.568}, "bond_angles_degrees": [97.6, 105.7, 106.7, 109.8, 118.2, 119.3]}]}, "near_atoms_in_HSE06_angstrom": {"start": {"H264": [-0.48, 1.03, 0.48], "H263": [1.06, 0.9, -1.77], "P9": [-1.53, 0.17, 0.92], "In2": [-0.02, 2.21, -1.46], "In18": [0.03, -1.17, 2.44], "O121": [-1.54, 0.22, -2.53], "In5": [3.1, -1.36, -0.63], "In1": [-2.46, -1.28, -1.03], "O119": [-1.19, -2.87, -1.27], "P10": [1.54, 3.37, 0.37], "O236": [0.37, -1.8, -3.38], "Al258": [-0.23, -0.06, -3.76], "O118": [-1.96, 2.79, -1.58], "In17": [-2.99, 1.87, 2.19], "Al197": [-2.75, 1.54, -2.55], "Al161": [-0.3, -3.24, -2.74], "O262": [1.56, 0.15, -4.08], "O125": [3.11, -1.68, -2.67], "P13": [4.46, 0.38, 0.62], "O126": [-4.2, 0.56, -1.96], "O251": [-3.34, -2.01, -2.81], "O249": [-0.21, 1.94, -4.17], "Al190": [2.07, -1.58, -4.18], "P16": [-4.11, -2.39, 0.83], "Al142": [1.5, 1.73, -4.8], "Al213": [-4.48, -0.69, -3.29], "O153": [2.83, 2.72, -4.02], "In3": [-3.37, 5.07, -0.85]}, "top, those over 0.1 Å from the start": {"H264": [0.0, 0.0, 0.0], "H263": [1.2, -0.1, -0.64], "P9": [-1.4, 0.06, 0.72], "In2": [-0.45, 2.03, -0.93], "In18": [0.05, -1.32, 2.41], "O121": [-1.31, 0.65, -2.42], "In5": [2.79, -1.21, -0.69], "In1": [-2.69, -1.61, -0.77], "P10": [1.48, 3.17, 0.33], "O236": [0.34, -1.66, -3.35], "Al258": [-0.22, 0.14, -3.78], "O118": [-2.21, 2.97, -1.48], "Al197": [-2.8, 1.67, -2.55], "Al161": [-0.27, -3.13, -2.73], "O262": [1.59, 0.29, -4.01], "O251": [-3.26, -1.91, -2.78], "O249": [-0.19, 2.01, -4.35], "Al190": [2.06, -1.44, -4.18], "P16": [-4.32, -2.67, 0.86], "Al142": [1.53, 1.83, -4.84], "In3": [-3.36, 4.94, -0.89]}, "end, those over 0.1 Å from the start": {"H264": [2.08, 0.94, -1.29], "H263": [2.04, 0.68, -2.0], "P9": [-1.58, 0.15, 0.8], "In2": [-0.55, 1.89, -0.71], "In18": [-0.03, -1.16, 2.35], "O121": [-1.31, 0.6, -2.42], "In5": [3.1, -1.45, -0.58], "In1": [-2.68, -1.56, -0.76], "P10": [1.46, 3.17, 0.36], "O236": [0.37, -1.67, -3.32], "Al258": [-0.22, 0.13, -3.78], "O118": [-2.2, 2.94, -1.45], "In17": [-3.06, 1.73, 2.18], "Al197": [-2.77, 1.66, -2.54], "Al161": [-0.28, -3.14, -2.72], "O262": [1.6, 0.27, -4.0], "O251": [-3.26, -1.93, -2.77], "O249": [-0.19, 1.97, -4.38], "Al190": [2.08, -1.48, -4.14], "P16": [-4.29, -2.65, 0.91], "In3": [-3.34, 4.89, -0.89]}}, "other_routes_in_r²SCAN": ["Its top lies 0.07 eV over the given one's.", "Its top lies 0.02 eV over the given one's.", "Its start relaxed to quite another structure."], "run_times": ["r²SCAN relaxation in our DFT code (262 atoms): 101 s on 16 vCPUs (AMD EPYC).", "r²SCAN single point with a search for lower states in our DFT code, 5 runs (261 to 263 atoms): 168 to 660 s each on 16 vCPUs (AMD EPYC, Intel Xeon).", "sketches of the reaction's routes from a model of springs: 6 s on 2 vCPUs (AMD EPYC).", "searches for saddles and their ends with a learned potential, and not DFT (263 atoms): 48 s on one shared H100.", "r²SCAN single point in our DFT code, 4 runs (263 atoms): 54 to 138 s each on 16 vCPUs (AMD EPYC, AMD EPYC 9R45, Intel Xeon).", "r²SCAN relaxation of a reaction's end in our DFT code, 9 runs (261 to 263 atoms): 171 to 488 s each on 16 vCPUs (AMD EPYC, AMD EPYC 9755, Intel Xeon, Intel Xeon 6975P-C).", "r²SCAN elastic band in our DFT code, 3 runs (263 atoms): 1,077 to 1,961 s each on 32 vCPUs (Intel Xeon).", "HSE06 relaxation in our DFT code (262 atoms): 233 s on 32 vCPUs (AMD EPYC).", "HSE06 single point with a search for lower states in our DFT code (262 atoms): 54 s on one H200.", "HSE06 relaxation of a reaction's end in our DFT code, 2 runs (263 atoms): 538 to 908 s each on 32 vCPUs (Intel Xeon).", "HSE06 elastic band in our DFT code (263 atoms): 4,045 s on 32 vCPUs (AMD EPYC).", "HSE06 single point with a search for lower states in our DFT code, 4 runs (261 to 263 atoms): 46 to 59 s each on one H100.", "HSE06 relaxation of a reaction's end in our DFT code (261 atoms): 29 s on one H100.", "HISS single point with a search for lower states in our DFT code, 4 runs (261 to 263 atoms): 61 to 76 s each on one H100.", "HISS single point with a search for lower states in our DFT code (262 atoms): 61 s on one H200.", "r²SCAN displacements of hydrogen in our DFT code, 3 runs (263 atoms): 549 to 584 s each on 16 vCPUs (AMD EPYC, Intel Xeon)."]}